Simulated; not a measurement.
{"material": "amorphous Ge₂₆S₇₄", "family": "infrared chalcogenide glasses", "design": {"base": "S", "second": "Ge", "second_percent": 26, "third": null, "third_percent": 0, "fourth": null, "fourth_percent": 0}, "nominal_atomic_percent": {"Ge": 26.0, "S": 74.0}, "method": "One cell of this glass, which learned potentials quenched from the melt and DFT then relaxed. One cell's values scatter about the glass's. The melts were cooled under a load, which was chosen to bring six trial glasses near their measured densities. So fast a quench leaves more disorder than a real glass has, and the composition may really crystallise or unmix. VASP then calculated the cells in r²SCAN+rVV10 at one k-point, without spin. A cell counts as relaxed if no force is over 0.15 eV/Å. A learned potential proposes how the ions follow a strain or a field, and directions in which it slides are pinned. That can leave one cell's modulus a fifth too high. The moduli are Voigt's averages, an upper bound. Neighbours are counted within 0.4 Å of the sum of their covalent radii but not across four-membered rings, and their means are over the atoms. The mean bond length averages each kind of bond's median. The formation energy is from the elements' crystals and molecules, whose runs had their own cutoff and k-meshes, with no correction. The electrons' responses are plain r²SCAN's. The spectrum is of independent electrons on a finer mesh, with the empty bands raised by HSE06's shift. Tauc's line is fitted where α is 100,000 to 400,000 per cm. The index is at 1550 nm, from that spectrum alone. The index leaves out the defects' absorption, below the Tauc gap or under 0.25 eV in r²SCAN. A nearly gapless cell's index can be a fifth from the others'.", "check_against_measurements": {"summary": "Against measurements on chalcogenide films and glasses, this method's mean error, and its root-mean-square error in a change, were: density 3% low and 4% (32 cases, and 1 with no value); Young's modulus 14% low and 20% (32 cases); index 7% high and 11% (18 cases); dielectric constant κ 4% high and 24% (8 cases, and 2 with no value); Tauc gap 22% low and 29% (27 cases). Over amorphous materials of all sorts, they were 1% high and 2% for 50 bond lengths, and 1% high and 13% for 53 coordination numbers. Between like materials the Tauc gap did no better than predicting no change. There were too few cases to judge dielectric constant κ. No formation energy or thermal conductivity was compared.", "properties": {"density": {"bar": "met", "least_change_taken_as_resolved": "10%"}, "Young's modulus": {"bar": "missed, with an error in a change of 20%, against a bar of 13% and 44% for predicting no change", "least_change_taken_as_resolved": "22%"}, "refractive index": {"bar": "missed, with an error in a change of 11%, against a bar of 3.5% and 22% for predicting no change", "least_change_taken_as_resolved": "13%"}, "mean bond length": {"bar": "missed, with an error in a change of 2.7% among films, against a bar of 2% and 22% for predicting no change", "least_change_taken_as_resolved": "4%"}, "mean coordination number": {"bar": "missed, with an error in a change of 13% (15% among films), against a bar of 10% and 69% for predicting no change", "least_change_taken_as_resolved": "17%"}}, "failed": {"Tauc gap, between like materials": "an error in a change of 29%, against a bar of 9% and 24% for predicting no change"}}, "atoms_in_the_cell": {"Ge": 26, "S": 74}, "density_g_per_cm3": 2.543, "mean_coordination": 2.52, "mean_bond_length_angstrom": 2.207, "formation_energy_ev_per_atom": -0.206, "failures": ["It gave no elastic constants. They came out unstable, which this method's noise can cause."], "structure_from_the_learned_potential": {"cubic_cell_side_angstrom": 14.146, "positions_angstrom": {"Ge": [[10.475, 10.432, 5.042], [3.332, 12.531, 5.403], [5.163, 10.927, 11.503], [0.233, 11.637, 9.883], [5.697, 3.358, 13.345], [11.244, 13.45, 3.119], [8.288, 1.295, 11.606], [2.94, 1.609, 0.391], [9.201, 8.716, 7.851], [6.749, 9.201, 13.293], [8.293, 10.69, 2.1], [2.525, 13.436, 2.213], [3.239, 10.995, 8.556], [7.293, 0.995, 8.84], [12.796, 6.622, 12.492], [8.192, 7.09, 10.735], [12.181, 12.517, 11.566], [11.536, 10.882, 0.433], [13.739, 4.061, 10.529], [2.804, 3.69, 11.801], [11.207, 6.266, 9.443], [5.647, 0.137, 5.862], [7.097, 3.104, 6.278], [14.14, 8.188, 0.967], [1.579, 6.734, 3.74], [12.425, 2.378, 4.769]], "S": [[8.992, 13.857, 3.244], [7.245, 13.567, 7.259], [5.303, 11.33, 9.301], [7.859, 3.139, 12.862], [5.623, 4.022, 1.356], [4.767, 8.871, 12.309], [7.177, 8.475, 6.846], [12.616, 4.401, 12.395], [11.846, 1.69, 6.832], [8.197, 12.919, 1.625], [1.958, 12.742, 9.045], [4.886, 6.789, 2.972], [11.353, 7.132, 14.121], [1.589, 2.001, 9.175], [1.921, 3.475, 13.865], [11.893, 12.144, 4.786], [9.683, 0.187, 12.997], [5.96, 8.12, 8.461], [1.523, 12.78, 4.104], [1.862, 8.29, 2.182], [8.352, 10.458, 4.331], [6.48, 0.264, 10.794], [5.321, 12.659, 4.375], [10.341, 5.329, 4.18], [0.262, 7.471, 5.504], [1.364, 0.017, 0.443], [9.988, 9.541, 1.267], [8.912, 9.066, 10.011], [0.621, 7.461, 13.096], [12.215, 7.786, 10.704], [10.446, 3.155, 7.038], [8.283, 5.277, 4.062], [10.213, 10.598, 7.243], [9.03, 2.069, 5.97], [0.756, 4.903, 2.691], [11.71, 13.019, 0.993], [1.569, 5.1, 10.591], [3.751, 12.379, 12.448], [11.504, 0.468, 12.11], [12.858, 0.856, 3.208], [3.545, 11.544, 1.555], [12.34, 12.331, 9.342], [13.95, 1.86, 10.185], [0.207, 3.288, 5.499], [12.704, 4.799, 8.693], [10.917, 10.906, 12.435], [2.407, 9.214, 9.615], [10.587, 7.008, 7.441], [6.545, 9.468, 1.383], [1.405, 3.366, 3.852], [11.103, 3.594, 3.396], [3.615, 0.13, 6.777], [4.71, 1.367, 13.165], [4.709, 12.405, 0.131], [9.295, 1.607, 9.638], [9.565, 5.328, 10.617], [6.513, 6.388, 9.357], [7.268, 11.123, 12.274], [7.983, 7.361, 12.955], [3.629, 6.205, 4.533], [13.59, 10.338, 1.091], [3.144, 10.532, 6.38], [7.394, 5.274, 5.926], [2.995, 1.738, 10.629], [12.567, 6.707, 1.578], [6.019, 1.997, 4.692], [11.569, 8.641, 4.243], [0.168, 12.112, 12.058], [4.734, 4.799, 11.958], [6.101, 2.789, 8.247], [13.535, 9.144, 4.767], [4.46, 5.806, 1.28], [0.447, 9.55, 9.101], [3.745, 1.16, 2.434]]}}, "structure_relaxed_by_dft": {"cubic_cell_side_angstrom": 14.064, "positions_angstrom": {"Ge": [[10.407, 10.395, 5.05], [3.326, 12.43, 5.346], [5.157, 10.867, 11.448], [0.277, 11.54, 9.821], [5.667, 3.351, 13.286], [11.186, 13.416, 3.115], [8.238, 1.255, 11.53], [2.893, 1.622, 0.393], [9.108, 8.694, 7.817], [6.706, 9.108, 13.263], [8.219, 10.635, 2.106], [2.464, 13.352, 2.202], [3.288, 10.917, 8.494], [7.249, 0.939, 8.765], [12.715, 6.588, 12.398], [8.073, 6.988, 10.674], [12.144, 12.48, 11.472], [11.457, 10.834, 0.407], [13.651, 4.019, 10.412], [2.79, 3.684, 11.722], [11.097, 6.22, 9.362], [5.643, 0.143, 5.765], [7.046, 3.11, 6.242], [0.009, 8.149, 0.96], [1.558, 6.678, 3.716], [12.387, 2.336, 4.83]], "S": [[8.925, 13.782, 3.236], [7.253, 13.468, 7.141], [5.351, 11.286, 9.251], [7.827, 3.1, 12.796], [5.616, 4.032, 1.367], [4.723, 8.819, 12.265], [7.098, 8.456, 6.806], [12.546, 4.362, 12.297], [11.743, 1.619, 6.862], [8.168, 12.857, 1.593], [1.987, 12.664, 8.957], [4.857, 6.762, 3.002], [11.276, 7.108, 14.035], [1.612, 1.969, 9.108], [1.884, 3.495, 13.785], [11.82, 12.12, 4.796], [9.668, 0.23, 12.955], [5.899, 8.103, 8.441], [1.479, 12.647, 4.093], [1.879, 8.257, 2.181], [8.283, 10.43, 4.339], [6.426, 0.206, 10.716], [5.284, 12.6, 4.254], [10.289, 5.317, 4.13], [0.278, 7.448, 5.479], [1.307, 0.036, 0.434], [9.877, 9.489, 1.195], [8.797, 8.981, 9.988], [0.631, 7.433, 12.992], [12.103, 7.754, 10.614], [10.398, 3.156, 6.974], [8.24, 5.284, 4.049], [10.162, 10.572, 7.257], [8.976, 2.115, 5.868], [0.696, 4.848, 2.696], [11.659, 12.969, 0.992], [1.561, 5.077, 10.476], [3.747, 12.339, 12.379], [11.465, 0.506, 12.037], [12.828, 0.885, 3.184], [3.484, 11.457, 1.533], [12.319, 12.279, 9.244], [13.864, 1.817, 10.06], [0.239, 3.266, 5.533], [12.614, 4.785, 8.585], [10.862, 10.864, 12.318], [2.48, 9.149, 9.598], [10.481, 6.983, 7.363], [6.476, 9.366, 1.437], [1.41, 3.332, 3.858], [11.038, 3.534, 3.439], [3.628, 0.104, 6.732], [4.678, 1.362, 13.096], [4.681, 12.344, 0.15], [9.265, 1.52, 9.563], [9.469, 5.235, 10.521], [6.374, 6.33, 9.305], [7.247, 11.047, 12.27], [7.916, 7.25, 12.91], [3.592, 6.087, 4.516], [13.508, 10.301, 1.092], [3.206, 10.423, 6.321], [7.324, 5.286, 5.913], [2.97, 1.705, 10.615], [12.487, 6.687, 1.576], [5.962, 2.031, 4.628], [11.478, 8.619, 4.2], [0.208, 12.056, 11.991], [4.711, 4.823, 11.921], [6.044, 2.74, 8.21], [13.456, 9.11, 4.722], [4.483, 5.83, 1.272], [0.506, 9.425, 9.121], [3.72, 1.134, 2.42]]}}, "run_times": ["melt and quench on a learned NEP in LAMMPS, and an anneal on PET-MAD-S 1.6, 6 runs (100 atoms): 730 to 1,422 s each on 4 vCPUs (AMD EPYC, Intel Xeon).", "r²SCAN+rVV10 relaxation in VASP, 6 runs (100 atoms): 271 to 525 s each on 16 vCPUs (AMD EPYC, Intel Xeon).", "r²SCAN response to a field in VASP, 4 runs (100 atoms): 1,043 to 2,487 s each on 16 vCPUs (AMD EPYC, Intel Xeon).", "r²SCAN+rVV10 force constants in VASP, 4 runs (100 atoms): 510 to 823 s each on 16 vCPUs (Intel Xeon).", "r²SCAN+rVV10 elastic constants in VASP, 5 runs (100 atoms): 798 to 1,276 s each on 16 vCPUs (AMD EPYC, Intel Xeon).", "HSE06 levels in VASP, 4 runs (100 atoms): 153 to 191 s each on 16 vCPUs (AMD EPYC, Intel Xeon).", "r²SCAN optical spectrum in VASP, 4 runs (100 atoms): 481 to 1,083 s each on 16 vCPUs (AMD EPYC, Intel Xeon).", "r²SCAN+rVV10 elastic constants in VASP, with no result: 1,301 s on 16 vCPUs (AMD EPYC)."]}